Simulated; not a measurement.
{"formula": "MgNi3Al2", "space_group": "P4/mmm", "property": "optical response and colour of a metal", "method": {"name": "r²SCAN", "program": "dft", "known_error": "In our tests on 21 metals, its reflectance near 633 nm missed the measured one by 4 percentage points in the median, but by 19 to 28 in copper, TiN and AuAl₂, and in an earlier test by 38 in VN."}, "notes": ["The spectrum is that of independent particles, without local fields or spin–orbit coupling. The free electrons' damping isn't calculated, but taken as 0.1 eV. The transitions between bands are smeared by 0.1 eV, and their lifetimes, which would smooth peaks and dips, are left out.", "A reflectance is a flat surface's at normal incidence, and the colour is that of its mirror reflection in daylight. They and ε are means over polarisations. The film is free-standing and has that mean ε, and the sunlight is AM1.5G. The sphere is far smaller than the wavelength, and a value for a range is a mean over photon energy. The dip is the lowest clear local minimum from 390 to 750 nm, and its place is only rough.", "The lowest plasmon is taken as the first energy at which ε₁ rises through zero with an ε₂ under 2, or under 5 if that zero is sharp. The strongest peak of energy loss can lie far higher. Over 8 eV ε₁ often grazes zero, so the plasmon can be many eV wide, and another zero could have counted. Its energy hasn't been tested against measurement."], "values": {"unscreened_plasma_energy_of_free_electrons_eV": 6.05, "least_unscreened_plasma_energy_over_polarisations_eV": 5.39, "polarisation_of_plasmon_and_onset": "across c", "lowest_plasmon_eV": 16.87, "interband_onset_eV": null, "reflectance_percent": {"450 nm": 49, "550 nm": 43, "633 nm": 48, "650 nm": 51}, "permittivity_at_633_nm": {"ε1": -2.8, "ε2": 9.3}, "dip_in_reflectance": {"wavelength_nm": 520, "reflectance_percent": 42}, "interband_ε2": {"0.5 eV": 42, "0.75 eV": 34, "1 eV": 19, "1.25 eV": 13, "1.5 eV": 9.8, "2 eV": 8.9, "3 eV": 9.4, "5 eV": 7.5}, "plasmonic_quality_−ε1/ε2_at_633_nm": 0.3, "colour_CIELAB": {"L*": 72, "a*": 6, "b*": -4, "C*": 7}, "sunlight_absorbed_by_an_opaque_piece_percent": 37, "daylight_through_a_10_nm_film_percent": 39, "width_of_hyperbolic_range_eV": 0.0, "absorption_of_a_small_sphere_in_water_um2_per_um3": {"400 to 700 nm": 23, "700 to 1350 nm": 6.9}, "mean_interband_ε2_from_800_to_2500_nm": 22}, "structure": {"cell": {"a": 2.86, "c": 9.127}, "sites": [["Mg", "1a", 0, 0, 0], ["Ni", "1d", 0.5, 0.5, 0.5], ["Ni", "2h", 0.5, 0.5, 0.1935], ["Al", "2g", 0, 0, 0.3408]], "relaxed_in": "r²SCAN", "starting_structure": "a calculated one from the Alexandria database"}, "ground_state": {"method": "r²SCAN", "program": "dft", "energy_above_hull_meV_per_atom": 3, "magnetic_order": "none"}, "notes_on_the_results": {"notes": ["The free electrons' plasma energy is 6.05 eV (6.4 across c and 5.4 along c). The plasmon is given for light polarised across c, where the crystal conducts best. That polarisation's ε₁ first rises through zero at 2.14 eV, but with an ε₂ of 9.8 that is too damped to count as a plasmon. The lowest zero that is sharp, or has little loss, is the plasmon at 16.87 eV.", "Up to 8 eV, the mean ε₂ of the transitions between bands has local peaks of 13 at 2.7 eV and 12 at 4.6 eV. For light polarised across c, the ε₂ of the transitions between bands is already over 1 at 0.3 eV, the lowest energy that is looked at, so no onset is given. A clear window, in which it stays under 1 just above the plasmon, is looked for only where the plasmon lies under 5 eV.", "At 633 nm, by axis, ε is −1.7 + 8.8i across c and −4.9 + 10i along c. Depending on the polarisation, it reflects 45% across c and 55% along c, a contrast of 10 points.", "Between 0.5 and 5 eV, a small sphere of it in water absorbs with its most prominent peak at 3.17 eV, where its cross-section for each volume is 39 μm² per μm³ and ε is −1.8 + 6.8i for the polarisation that absorbs most. By 5 eV that cross-section has risen further, to 70. The sphere's plasmon needs ε₁ near −3.5 and a small ε₂.", "From 2.14 eV to 2.76 eV, ε₁ is negative for one polarisation and positive for another, and that is the widest of several such stretches. But to count as hyperbolic it has to be larger in size than ε₂ in both, and no such range is 0.05 eV wide. Within that stretch it comes nearest at 2.66 eV, where ε is 1.8 + 13i across c and −1.9 + 14i along c."]}, "run_times": {"this_property": ["r²SCAN single point with independent-particle optics (6 atoms, 768 k-points, 192-point k-mesh for the optics, 77 bands, k·p interpolation between the k-points): 48 s on 4 vCPUs (AMD EPYC)."]}}